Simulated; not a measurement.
{"formula": "CrNbO4", "space_group": "P2/c", "property": "altermagnetism and spin splitting", "method": {"name": "r²SCAN+U (U = 1 eV on Cr)", "program": "dft", "known_error": "Its classing of a given order agreed with a second analysis for all 137 antiferromagnets in our tests, so it is as sure as the calculated order and structure."}, "notes": ["The remaining notes are on the crystal's structure and ground state.", "In our tests on oxides, the gap in r²SCAN with a U missed measured ones by 0.5 eV on average, and was about as often too wide as too narrow.", "r²SCAN+U can choose the wrong magnetic order, or give one to a crystal that really has none."], "structure": {"cell": {"a": 4.594, "b": 5.578, "c": 5, "beta": 91.07}, "sites": [["Cr", "2e", 0, 0.1505, 0.25], ["Nb", "2f", 0.5, 0.6783, 0.25], ["O", "4g", 0.2289, 0.1138, 0.9196], ["O", "4g", 0.2729, 0.3855, 0.4206]], "relaxed_in": "r²SCAN+U (U = 1 eV on Cr)", "starting_structure": "a calculated one from the Alexandria database"}, "values": {"is_altermagnet": false, "largest_spin_moment_within_a_sphere_μB": 2.43}, "ground_state": {"method": "r²SCAN+U", "program": "dft", "energy_above_hull_meV_per_atom": 0, "magnetic_order": "antiferromagnetic"}, "notes_on_the_results": {"notes": ["In the calculated order, spins are parallel out to 3.01 Å, and opposed in all of the Cr–Cr pairs at 4.59 Å and in none at 4.63 Å. The real crystal's pattern can be another.", "It isn't an altermagnet, since a translation takes one spin's atoms to the other's, which makes the two spins' bands the same at every k-point. None of the orders that were searched is one."]}}